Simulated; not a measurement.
{"formula": "Na2BaTiO4", "space_group": "I-42m", "property": "relaxed structure and formation energy", "method": {"name": "r²SCAN", "program": "dft", "known_error": "On oxides and halides in our tests, it missed measured formation enthalpies by 0.07 eV per atom and volumes by 1% on average. Its competing phases and elements may have used any of our builds. Put on one zero, their energies agreed within 0.13 meV per atom in nine of ten, but about one magnetic run in fifty ended in another state."}, "notes": ["A learned potential took the relaxation's first steps, and DFT finished it. No distortion of lower symmetry was looked for, except any that an order of spins or orbitals brings, so the crystal may be unstable against one.", "The hull is built from a list of measured and predicted phases of these elements, in the same method. Most of those were relaxed by a learned potential and then loosely by DFT, which in a few left the potential's cell as it was.", "In our tests the cohesive energies of 22 transition metals missed by 0.4 eV per atom on average, and a compound carries its elements' errors in proportion.", "The formation energy is relative to bcc Na, bcc Ba, ω-Ti (lower in r²SCAN than its usual form) and O₂ molecules.", "Our list of phases has no other structure of this formula, so none was compared.", "In a wide-gap oxide of Ti, V, Nb, Ta, Mo or W, the gap in r²SCAN is typically 0 to 15% below the measured edge of absorption, by our tests."], "structure": {"cell": {"a": 5.813, "c": 7.174}, "sites": [["Na", "4d", 0, 0.5, 0.25], ["Ba", "2a", 0, 0, 0], ["Ti", "2b", 0, 0, 0.5], ["O", "8i", 0.1833, 0.1833, 0.3559]], "relaxed_in": "r²SCAN", "before_relaxation": {"source": "a calculated one from the Alexandria database", "space_group": "I-42m", "cell": {"a": 5.88, "c": 7.293}, "sites": [["Na", "4d", 0, 0.5, 0.25], ["Ba", "2a", 0, 0, 0], ["Ti", "2b", 0, 0, 0.5], ["O", "8i", 0.1834, 0.1834, 0.3576]]}}, "values": {"formation_energy_eV_per_atom": -2.732, "energy_above_hull_meV_per_atom": 7, "cohesive_energy_eV_per_atom": 5.26, "band_gap_eV": 4.77, "gap_is_direct": false, "least_direct_gap_eV": 4.96, "density_g_per_cm3": 4.04, "volume_Å3_per_atom": 15.15, "magnetic_order": "none", "dimensions_of_bonding": 3, "is_polar": false, "nearest_neighbours_Å": {"Ti–O": 1.83, "Na–O": 2.26, "Ba–O": 2.8}, "neighbours": {"Na": "4 O at 2.26 Å [NaO₄, with angles of 96 and 141°]", "Ba": "8 O (4 at 2.80 and 4 at 2.97 Å) [BaO₈ triangular dodecahedron]", "Ti": "4 O at 1.83 Å [TiO₄ tetrahedron]", "O": "1 Ti at 1.83 Å, 2 Na at 2.26 Å and 2 Ba at 2.80 and 2.97 Å"}, "shortest_distances_of_other_pairs_Å": {"Na–Ba": 3.42, "Na–Ti": 3.42, "Na–Na": 3.59, "Ba–Ti": 3.59}, "lowest_mixture_of_other_formulas": [{"formula": "Na4TiO4", "space_group": "P-1", "share_of_atoms": 0.562, "formation_energy_eV_per_atom": -2.313, "structure_is_from": "the Materials Project"}, {"formula": "Ba2TiO4", "space_group": "P2_1/c", "share_of_atoms": 0.438, "formation_energy_eV_per_atom": -3.286, "structure_is_from": "the Materials Project"}], "energy_above_that_mixture_meV_per_atom": 7}, "notes_on_the_results": {"notes": ["Through its 4 O, Na shares edges with 4 Ba, and corners with 4 Na (Na–O–Na 131°) and 4 Ti. Through its 8 O, Ba shares edges with 8 Na and 2 Ti, and corners with 8 Ba and 4 Ti. Through its 4 O, Ti shares edges with 2 Ba, and corners with 8 Na and 4 Ba.", "No moments survive from a start with parallel spins.", "The band gap is indirect, from the zone-boundary point k = (0, 0, 1) to Γ. The least direct gap lies at Γ. Here k is in the reciprocal axes of the conventional cell."]}, "run_times": {"relaxation_and_ground_state": ["The learned potential PET-MAD, first guess at the structure, which DFT may not use (8 atoms): 13 s on 4 vCPUs (AMD EPYC).", "r²SCAN single point, 2 runs (8 atoms): 9 s (7×7×7 k-mesh) and 10 s (72 k-points, spin-polarised) on 4 vCPUs.", "r²SCAN relaxation (8 atoms, 72 k-points, 5 steps): 8 s on 4 vCPUs (Intel Xeon).", "r²SCAN single point with band energies, 2 runs (8 atoms, 72 k-points): 8 s (bands at 6 k-points) and 12 s (bands at 62 k-points) on 4 vCPUs.", "Together these used 4.0 vCPU-minutes."]}}